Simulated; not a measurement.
{"material": "perovskite BaTiO₃ with 5 Zr for Ti in 8 formula units, with its cations in a quasi-random order, stress-free", "wanted": "its permittivity, soft modes and gap, as a capacitor's dielectric", "series": ["perovskite ATiO₃ with 5 Zr for Ti in 8 formula units, with its cations in a quasi-random order, stress-free: A changes", "perovskite BaTiO₃ with n times 1 Zr for Ti, with its cations in a quasi-random order, stress-free: the share changes", "perovskite BaTiO₃ with 5 M for Ti in 8 formula units, with its cations in a quasi-random order, stress-free: M changes"], "method": "Plane-wave PAW DFT in VASP 6.6.1 (a patched build, r10 and r13), at 0 K and without spin, in a neutral periodic cell, Ba₈Ti₃Zr₅O₂₄. It has a cutoff of 600 eV, mostly the GW potentials, a correction for Pulay stress, and 8 k-points, moved a quarter of a step off Γ. Its cations' order is the one in that cell whose pair correlations are nearest to a random alloy's. The learned potential PET-MAD searched for distortions from 34 shaken starts, and PBEsol relaxed its lowest minimum. As the cell repeats, its remaining Ti atoms form endless sheets of sites under 4 Å apart. Each functional relaxed the atoms and the lattice itself, and went on downhill wherever a vibration at Γ was unstable, alone or with a strain, whose stiffness was taken from the learned potential. So only distortions with this cell's period were tried. Force constants are by central differences: along all 117 directions in PBEsol, and along the soft and polar ones (18 in r²SCAN+rVV10 and 23 in the LDA) in the others, with PBEsol's between the rest. Optical permittivities and Born charges are by perturbation theory, which VASP doesn't have for meta-GGAs. So each permittivity that is labelled r²SCAN+rVV10 has that functional's structure and forces, but PBEsol's optical part and Born charges on that structure. For fields of 1 MV/cm, the atoms are relaxed at fixed strain under the field's forces on their zero-field Born charges, with the symmetry that the field leaves. Gaps are on a finer mesh through Γ. A hybrid's is for the r²SCAN+rVV10 structure, as PBEsol's gap there plus the hybrid's change from it on a coarse mesh. The dielectric-dependent hybrid is PBE0 with its share of exact exchange set to 1 over PBEsol's mean optical permittivity there. In the LDA the force constants and the relaxations in a field have a real-space grid twice as fine as the structure's, since the force on Zr is sensitive to it.", "definitions": "Permittivities are relative and at fixed strain, for one domain with classical ions at 0 K, and have no part from moving walls, hopping defects or carriers. a, b and c are the conventional axes of the ideal perovskite structure, as this cell deforms them. Where it shears them, values along a, b and c are along the three perpendicular directions that lie nearest to them. A mean is a third of the trace. A numerical range is for every force constant being 0.1 eV/Å² stiffer or softer, and a permittivity is given as over a value where a direction that carries a dipole is too flat to resolve. The permittivity between two fields is the change in electric displacement over the change in field, each applied to the relaxed cell. An axis's soft mode is the lowest transverse vibration that gives at least a tenth of the ions' permittivity along it, or else the one that gives most. Where several give about a tenth, a slight change in the forces can change which that is. A negative frequency is an imaginary one. A polar distortion is one that allows a polarisation which the ions on their ideal sites wouldn't, and may be only a dopant's off-centring. Shifts are from the nearest ideal sites, less the anions' mean shift. Their polarisation has no part from the electrons, and includes that of the atoms that move around a dopant or vacancy, which isn't ferroelectricity. Space groups hold within 0.012 Å, and coordinations are Hoppe's effective ones. A cell's framework is the bonds of the cations on Ti's sites, up to 1.3 times each one's mean length. The cell counts as its phase while it keeps most of the ideal framework's bonds, gains few others, and keeps roughly its shape, so it may be tilted, distorted, or rebuilt around a dopant.", "known_errors": ["Against measurements, where the first method is judged by marks that were set beforehand. In these checks alone, a cell with any polar distortion counts as having a 1/ε of 0, since none of the measured crystals is ferroelectric.", "1/ε of zirconates, hafnates, scandates and like perovskites at room temperature, in r²SCAN+rVV10, PBEsol and the LDA: 22 values are off by a mean 10%, 13% and 11%, or with signs −2.5%, −8% and −2.3% (mark 20%). That passes.", "1/ε between undoped oxides or their axes, in r²SCAN+rVV10, PBEsol and the LDA: 20 changes are off by 23%, 24% and 26% of their mean size (mark 50%); the sign is right in 20, 20 and 20 of 20 (mark 80%). That passes. Scored again afterwards, with each polar cell's own permittivity: 20 changes are off by 24%, 26% and 26% of their mean size; the sign is right in 20, 19 and 20 of 20.", "1/ε with doping or alloying, in rutile, perovskites and MgO, where Al in rutile has only a sign, in r²SCAN+rVV10, PBEsol and the LDA: 7 changes are off by 132%, 122% and 136% of their mean size (mark 50%); the sign is right in 8, 5 and 7 of 10 (mark 80%). That misses. Scored again afterwards, with each polar cell's own permittivity: 7 changes are off by 62%, 72% and 63% of their mean size; the sign is right in 8, 6 and 7 of 10.", "The permittivity in a field has no check against measurements for such oxides.", "Undoped oxides' soft modes at room temperature, in r²SCAN+rVV10, PBEsol and the LDA: 11 values are off by a mean 17%, 27% and 15%, or with signs −14%, −27% and −9% (mark 15%). That misses.", "Undoped oxides' lattice constants at room temperature, in r²SCAN+rVV10, PBEsol and the LDA: 12 values are off by a mean 0.2%, 0.3% and 1.2%, or with signs −0.2%, −0.3% and −1.2% (mark 0.5%). That passes.", "Undoped oxides' optical permittivity, which for the first method is PBEsol's on its structure, in r²SCAN+rVV10, PBEsol and the LDA: 7 values are off by a mean 15%, 16% and 15%, or with signs 15%, 16% and 15% (mark 10%). That misses.", "Undoped oxides' gaps, mostly optical ones, in HSE06, the dielectric-dependent hybrid, r²SCAN+rVV10, PBEsol and the LDA: 18 values are off by a mean 8%, 6%, 29%, 42% and 40%, or with signs −2.6%, 3.0%, −29%, −42% and −40% (mark 10%); 11 changes are off by 38%, 20%, 38%, 48% and 43% of their mean size (mark 50%); the sign is right in 10, 11, 10, 9 and 10 of 11 (mark 80%). That passes.", "A ferroelectric cell's permittivity is that of one frozen domain. So a dopant or strain that makes it more polar can lower it here, and yet raise it at room temperature, by bringing the Curie point nearer. No such permittivity has a check against measurements.", "A finer k-mesh moved a soft mode's force constant by up to 0.1 eV/Å² in rutile, anatase and SrTiO₃, which is about 3% of a permittivity of 100, and 30% of one of 1,000. Equivalent axes can differ by as much. Four cases were repeated whole on finer meshes, which moved their gaps by under 1%.", "In the first 63 repeats in Quantum ESPRESSO, with other potentials, PBEsol's 1/ε differed by a median 3%. Soft crystals differed more: KTaO₃'s permittivity was about 330 here and 2,500 there, and BaO's 109 and 75.", "A doped cell is one arrangement, and not an average over them. So the arrangement, and the cell's shape, can decide the sign of a change, and of a trend with the share.", "The learned potential slightly favours polar forms. Of the first 135 cells that were searched again from another seed, two ended lower, by 1 and 4 meV per formula unit. "], "doubts": ["Some of these results are doubtful; see the notes after them."], "static_permittivity_along_a_b_c": {"r²SCAN+rVV10": [87.0, 65.1, 65.1], "PBEsol": [110, 72.4, 74.0], "LDA": [82.2, 59.1, 59.7]}, "mean_static_permittivity": {"r²SCAN+rVV10": 72.4, "PBEsol": 85.3, "LDA": 67.0}, "principal_static_permittivities": {"r²SCAN+rVV10": [61.0, 69.2, 87.0], "PBEsol": [67.4, 79.0, 110], "LDA": [56.4, 62.4, 82.2]}, "optical_permittivity_along_a_b_c": {"PBEsol on the r²SCAN+rVV10 structure": [5.32, 5.16, 5.16], "PBEsol": [5.35, 5.18, 5.18], "LDA": [5.38, 5.21, 5.21]}, "along a (the most polarisable axis in PBEsol)": {"static_permittivity's_numerical_range": {"r²SCAN+rVV10": [82.9, 91.6], "PBEsol": [103, 117], "LDA": [78.7, 86.3]}, "permittivity_between_fields_of_±1_MV_per_cm": {"r²SCAN+rVV10": 81.0, "PBEsol": 96.5, "LDA": 77.1}, "polarisation_gained_in_each_field_uC_per_cm2": {"r²SCAN+rVV10": [7.08, 7.08], "PBEsol": [8.46, 8.46], "LDA": [6.74, 6.74]}, "energy_stored_in_each_field_J_per_cm3": {"r²SCAN+rVV10": [3.39, 3.39], "PBEsol": [3.93, 3.93], "LDA": [3.26, 3.26]}}, "soft_mode_along_a_b_c_per_cm": {"r²SCAN+rVV10": [113, 85, 85], "PBEsol": [103, 81, 78], "LDA": [117, 108, 108]}, "its_share_of_the_ions'_permittivity": {"r²SCAN+rVV10": [0.65, 0.12, 0.12], "PBEsol": [0.62, 0.14, 0.18], "LDA": [0.51, 0.13, 0.31]}, "the_cell's_lowest_and_highest_optical_vibration_per_cm": {"PBEsol": [68, 817]}, "gap_eV": {"r²SCAN+rVV10": 3.1, "PBEsol": 2.7, "LDA": 2.64, "HSE06": 4.24, "dielectric-dependent hybrid": 4.45}, "dielectric-dependent_hybrid's_share_of_exact_exchange": 0.192, "space_group": {"r²SCAN+rVV10": "Amm2, with a polar distortion", "PBEsol": "Pm, with a polar distortion", "LDA": "Pm, with a polar distortion"}, "a_b_c_A": {"r²SCAN+rVV10": [4.099, 4.146, 4.146], "PBEsol": [4.094, 4.125, 4.126], "LDA": [4.069, 4.084, 4.085]}, "angles_deg": {"r²SCAN+rVV10": [89.9, 90.0, 90.0], "PBEsol": [89.9, 90.0, 90.0], "LDA": [89.9, 90.0, 90.0]}, "volume_per_formula_unit_A3": {"r²SCAN+rVV10": 70.47, "PBEsol": 69.68, "LDA": 67.88}, "mean_polar_shift_of_Ti_along_a_b_c_A": {"r²SCAN+rVV10": [0.0, 0.118, 0.118], "PBEsol": [0.0, 0.117, 0.118], "LDA": [0.0, 0.102, 0.103]}, "polarisation_of_the_ions'_shifts_by_formal_charges_uC_per_cm2": {"r²SCAN+rVV10": 10.7, "PBEsol": 11.1, "LDA": 9.7}, "mean_angle_at_the_anions_that_join_octahedra_deg": {"r²SCAN+rVV10": 176.2, "PBEsol": 172.6, "LDA": 172.0}, "saddles_that_it_left": {"PBEsol": ["Amm2, with a vibration of 55i per cm, for a gain of 1.86 meV per formula unit"]}, "what_explains_them_in_r²SCAN+rVV10": {"by_element": {"Ba": {"mean_bond_A": 2.917, "shortest_bond_A": 2.828, "coordination": 11.9, "largest_shift_A": 0.09, "mean_PBEsol_born_charge_along_a_b_c_e": [2.73, 2.77, 2.77]}, "Ti": {"mean_bond_A": 1.942, "shortest_bond_A": 1.832, "coordination": 4.9, "largest_shift_A": 0.2, "mean_PBEsol_born_charge_along_a_b_c_e": [6.12, 5.44, 5.44]}, "Zr": {"mean_bond_A": 2.089, "shortest_bond_A": 2.035, "coordination": 5.9, "largest_shift_A": 0.05, "mean_PBEsol_born_charge_along_a_b_c_e": [6.44, 6.26, 6.26]}, "O": {"largest_shift_A": 0.1, "mean_PBEsol_born_charge_along_a_b_c_e": [-3.02, -2.91, -2.91]}}, "framework's_bonds": {"ideal": 48, "lost": 0, "new": 0}, "valence_edge": {"over_the_mean_potential_at_the_oxygen_cores_eV": 121.87, "elements'_shares": {"O": 0.99}}, "conduction_edge": {"over_the_mean_potential_at_the_oxygen_cores_eV": 124.98, "elements'_shares": {"Ti": 0.78, "O": 0.1, "Zr": 0.1}}}, "changes": {"from": "perovskite BaTiO₃, stress-free", "1000 over the mean static permittivity": {"r²SCAN+rVV10": -6.7, "PBEsol": -6.2, "LDA": 3.7, "methods_agree_on_the_sign": "no"}, "the permittivity between fields of ±1 MV/cm along the most polarisable axis": {"r²SCAN+rVV10": 27.6, "PBEsol": 30.1, "LDA": -181.9, "methods_agree_on_the_sign": "no"}, "the gap, in eV": {"r²SCAN+rVV10": 0.35, "PBEsol": 0.38, "LDA": 0.51, "HSE06": 0.37, "dielectric-dependent hybrid": 0.57, "methods_agree_on_the_sign": "yes"}}, "r²SCAN+rVV10_structure": {"cell_A": [[8.198, 0.0, 0.0], [0.0, 8.293, 0.008], [0.0, 0.008, 8.293]], "fractional_positions": {"Ba": "0.0069 0.0007 0.0057; 0.0071 0.0006 0.5006; 0.0058 0.5036 0.0036; 0.0069 0.5057 0.5007; 0.4931 0.0007 0.0057; 0.4929 0.0006 0.5006; 0.4942 0.5036 0.0036; 0.4931 0.5057 0.5007", "Ti": "0.2500 0.2677 0.2524; 0.2500 0.7649 0.2649; 0.2500 0.7524 0.7677", "Zr": "0.2500 0.2521 0.7521; 0.7500 0.2499 0.2515; 0.7500 0.2510 0.7510; 0.7500 0.7496 0.2496; 0.7500 0.7515 0.7499", "O": "0.2500 0.2478 0.0072; 0.0108 0.2458 0.2497; 0.2500 0.9853 0.2482; 0.2500 0.2482 0.4907; 0.0018 0.2488 0.7488; 0.2500 0.9907 0.7482; 0.2500 0.7481 0.9886; 0.0107 0.7445 0.2445; 0.2500 0.4886 0.2481; 0.2500 0.7482 0.4853; 0.0108 0.7497 0.7458; 0.2500 0.5072 0.7478; 0.7500 0.2500 0.0015; 0.4892 0.2458 0.2497; 0.7500 0.9986 0.2497; 0.7500 0.2498 0.4996; 0.4982 0.2488 0.7488; 0.7500 0.9996 0.7498; 0.7500 0.7497 0.9994; 0.4893 0.7445 0.2445; 0.7500 0.4994 0.2497; 0.7500 0.7497 0.4986; 0.4892 0.7497 0.7458; 0.7500 0.5015 0.7500"}}, "notes_on_the_results": {"doubts": ["The functionals end in different space groups, which adds to their differences.", "In r²SCAN+rVV10, PBEsol and the LDA the cell is polar, so its permittivity may be a frozen ferroelectric's, and far from that at room temperature."]}, "run_times": ["a search with the learned potential PET-MAD, 3 runs (20 to 40 atoms): 70 to 156 s each on 16 vCPUs (AMD EPYC, Intel Xeon).", "PBEsol relaxation in VASP, 3 runs (40 atoms): 277 to 738 s each on 32 vCPUs (AMD EPYC, Intel Xeon).", "PBEsol forces on displaced atoms in VASP, 13 runs (40 atoms): 1,143 to 3,277 s each on 32 vCPUs (AMD EPYC, Intel Xeon).", "r²SCAN+rVV10 relaxation in VASP, 2 runs (40 atoms): 2,464 to 2,657 s each on 32 vCPUs (AMD EPYC, Intel Xeon).", "PBEsol permittivity and Born charges by perturbation theory in VASP, 2 runs (40 atoms): 1,782 to 1,957 s each on 32 vCPUs (AMD EPYC, Intel Xeon).", "r²SCAN+rVV10 forces on displaced atoms in VASP, 3 runs (40 atoms): 1,200 to 1,639 s each on 32 vCPUs (AMD EPYC, Intel Xeon).", "LDA relaxation in VASP (40 atoms): 453 s on 32 vCPUs (AMD EPYC).", "LDA forces on displaced atoms in VASP, 6 runs (40 atoms): 344 to 2,587 s each on 32 vCPUs (AMD EPYC, Intel Xeon).", "r²SCAN+rVV10 relaxation under constant forces in VASP (40 atoms): 1,599 s on 32 vCPUs (AMD EPYC).", "r²SCAN+rVV10 levels on a fine mesh in VASP (40 atoms): 1,250 s on 32 vCPUs (AMD EPYC).", "PBEsol relaxation under constant forces in VASP (40 atoms): 336 s on 32 vCPUs (Intel Xeon).", "PBEsol levels on a fine mesh in VASP, 2 runs (40 atoms): 391 to 640 s each on 32 vCPUs (AMD EPYC, Intel Xeon).", "LDA permittivity and Born charges by perturbation theory in VASP (40 atoms): 1,530 s on 32 vCPUs (AMD EPYC).", "LDA relaxation under constant forces in VASP (40 atoms): 330 s on 32 vCPUs (Intel Xeon).", "LDA levels on a fine mesh in VASP (40 atoms): 694 s on 32 vCPUs (AMD EPYC).", "HSE06 single point in VASP, 3 runs (20 to 40 atoms): 317 to 1,037 s each on 32 vCPUs (AMD EPYC).", "dielectric-dependent hybrid single point in VASP (40 atoms): 679 s on 32 vCPUs (AMD EPYC).", "PBEsol relaxation in VASP, 8 runs (20 atoms): 161 to 1,376 s each on 16 vCPUs (AMD EPYC, Intel Xeon).", "PBEsol forces on displaced atoms in VASP, 3 runs (20 atoms): 767 to 1,087 s each on 16 vCPUs (AMD EPYC).", "r²SCAN+rVV10 relaxation in VASP, 3 runs (20 atoms): 628 to 1,271 s each on 16 vCPUs (AMD EPYC, Intel Xeon).", "PBEsol permittivity and Born charges by perturbation theory in VASP, 2 runs (20 atoms): 784 to 1,120 s each on 16 vCPUs (AMD EPYC, Intel Xeon).", "r²SCAN+rVV10 forces on displaced atoms in VASP, 4 runs (20 atoms): 716 to 1,099 s each on 16 vCPUs (AMD EPYC).", "LDA relaxation in VASP, 2 runs (20 atoms): 174 to 296 s each on 16 vCPUs (AMD EPYC, Intel Xeon).", "LDA forces on displaced atoms in VASP, 2 runs (20 atoms): 508 to 547 s each on 16 vCPUs (AMD EPYC).", "PBEsol levels on a fine mesh in VASP, 2 runs (20 atoms): 147 to 291 s each on 16 vCPUs (AMD EPYC, Intel Xeon)."]}